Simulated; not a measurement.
{"formula": "LiBO2", "space_group": "P2_1/c", "property": "the formation energy and the cohesive energy", "method": {"name": "the RPA on formation and cohesion, starting from the crystal as relaxed in r²SCAN", "program": "VASP 6.6.1", "as_run": ["VASP calculated the energy by the RPA, with exact exchange, on r²SCAN's orbitals, for the structure that r²SCAN relaxed, and moved no atom."], "by_quantity": ["formation energy, cohesive energy: RPA"], "in_general": "Exact exchange plus correlation in the random-phase approximation (RPA), on r²SCAN's orbitals, for the relaxed crystal, its elements and most free atoms, without vibrations. It takes metals and magnets. In our tests it missed 41 measured formation enthalpies by 0.05 eV per atom on average, and r²SCAN by 0.07. Twelve light insulators' cohesive energies were 0.1 to 0.4 eV per atom below the measurements in Goldzak et al. (2022). VASP gives the exchange and correlation energies. In a second check, our DFT code repeats them for the crystal and most elements, but no free atom. Our own scripts combine and extrapolate runs with several cutoffs, k-meshes, boxes and frozen cores.", "caveats": ["In our tests the RPA bound most nonmagnetic oxides and fluorides too weakly, usually by under 0.1 eV per atom, and at worst by about 0.2.", "The error is judged from the changes with the k-mesh and from tests against a second program. The cohesive energy's error also has an allowance for the free atoms, which is largest, and partly a guess, for an open d shell. Both errors leave out the RPA's own error.", "The RPA's orbitals, r²SCAN's and not PBEsol's, were chosen here partly because they matched measured energies and volumes slightly better, in tests that may have included this crystal."]}, "notes": ["VASP calculated the energy by the RPA, with exact exchange, on r²SCAN's orbitals, for the structure that r²SCAN relaxed, and moved no atom.", "The error is judged from the changes with the k-mesh and from tests against a second program. The cohesive energy's error also has an allowance for the free atoms, which is largest, and partly a guess, for an open d shell. Both errors leave out the RPA's own error. Between two forms of one formula the elements cancel, which usually leaves an error of 0.01 to 0.025 eV per atom. The calculations went as far as 24 k-points for LiBO₂, with reduced cutoffs on the finest mesh."], "values": {"formation_energy_by_the_RPA_in_eV_per_atom": -2.59, "cohesive_energy_by_the_RPA_in_eV_per_atom": 5.57}, "structure": {"cell": {"a": 5.819, "b": 4.354, "c": 6.412, "beta": 114.88}, "sites": [["Li", "4e", 0.0654, 0.2123, 0.1546], ["B", "4e", 0.3751, 0.6756, 0.2271], ["O", "4e", 0.144, 0.724, 0.6819], ["O", "4e", 0.415, 0.1441, 0.7411]], "relaxed_in": "r²SCAN", "starting_structure": "a measured one from the Crystallography Open Database"}, "notes_on_the_results": {"notes": ["Formation energy by the RPA: −2.59 ± 0.03 eV per atom, from bcc Li (space group Im-3m), α-rhombohedral B (space group R-3m) and O₂ molecules, whose energies were found beforehand. Solid Li and B are as r²SCAN+rVV10 relaxed them.", "r²SCAN itself gives a formation energy of −2.547 eV per atom. In our tests the RPA bound most nonmagnetic oxides and fluorides too weakly, usually by under 0.1 eV per atom, and at worst by about 0.2.", "Cohesive energy by the RPA: 5.57 ± 0.05 eV per atom, from free atoms, without zero-point motion. For comparison, it gives 1.43 for bcc Li, 5.59 for α-rhombohedral B and 2.46 for O₂ molecules, in eV per atom.", "r²SCAN itself gives a cohesive energy of 5.91 eV per atom. On the same structure as the RPA, exact exchange alone gives 4.2 eV per atom."], "on_the_method": {"uncertainty_of_the_calculation": {"formation energy": "0.03 eV per atom", "cohesive energy": "0.05 eV per atom"}}}, "run_times": {"this_calculation": ["Choice of k-meshes: 2 s on 4 vCPUs (Intel Xeon).", "VASP, r²SCAN ground state, 4 runs (16 atoms): from 20 s (4 k-points) to 3.0 min (432 k-points) on 16 vCPUs (AMD EPYC), summing to 4.3 min.", "VASP, RPA@r²SCAN total energy with its ground state (16 atoms, 4 k-points, 540 eV cutoff, all bands, 360 eV response cutoff): 18 min on 32 vCPUs (AMD EPYC).", "VASP, RPA@r²SCAN total energy at reduced cutoffs with its ground state, 2 runs (16 atoms, 400 eV cutoff, bands to 220 eV, 150 eV response cutoff): 96 s (4 k-points) and 4.8 min (12 k-points) on 16 vCPUs (AMD EPYC).", "VASP, RPA@r²SCAN total energy at reduced cutoffs with its ground state (16 atoms, 24 k-points, 400 eV cutoff, bands to 220 eV, 150 eV response cutoff): 8.8 min on 32 vCPUs (AMD EPYC).", "Together these used 17 vCPU-hours."]}}